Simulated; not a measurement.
{"series": "Knocking Al, kicked with any ligands of its own, off a rearranged form of amorphous Al₂O₃ with OH, along the normal, after a modification (1 in the cell, or 0.9 per nm²)", "what_changes": "the modifier, and with it the site", "about": "These values are gathered from the members' own records, and the series may have further members that aren't given here. A pair of members is compared in the methods that have both. The methods disagree on it if two put it in opposite orders, each by more than any stated margin, and it's otherwise too close to tell if one is within that margin. Signs are counted likewise. A percentage is null where the mean size is within the margin. Agreement between methods doesn't show that they're right.", "quantities": [{"quantity": "the least kick that takes it off, in eV", "methods_and_checks": ["Molecular dynamics in r²SCAN in VASP, on few k-points, with each threshold found to within 3%. Where surfaces are compared, each has one site, chosen for its few bonds to the host, and beside a foreign atom if any is. It needn't be the easiest site. A group's atoms all get the same velocity, and the threshold for a recoil of just one of them could be quite different. A sample was searched again in other functionals. Three thresholds in r²SCAN were checked against electron-beam damage. A threshold's largest part is the energy to free an atom, which was checked by 24 elements' cohesive energies, without zero-point or spin–orbit terms. In r²SCAN those are a mean of 0.36 eV (6%) off, and the differences between elements 0.51 eV (25%), of which 94% have the right sign. The three thresholds meet the marks that were set beforehand, and those differences miss theirs, of 20%. Neither check has a surface of this sort, so it's unchecked."], "members": [{"member": "OH replaced by Br: AlBr from atom 84, with 3 bonds to O", "note": "Al leaves. A weaker kick tears the group apart, so this doesn't show how strongly its leading atom is held. Its own record lists doubts.", "r²SCAN": 55.5}, {"member": "OH replaced by Cl: AlCl from atom 84, with 3 bonds to O", "note": "Al leaves. A weaker kick tears the group apart, so this doesn't show how strongly its leading atom is held. Its own record lists doubts.", "r²SCAN": 29.6}, {"member": "OH replaced by F: AlF from atom 83, with 3 bonds to O", "note": "AlF(OH) leaves.", "r²SCAN": 20.8}, {"member": "added HCl: AlCl from atom 71, with 4 bonds to O", "note": "A weaker kick tears the group apart, so this doesn't show how strongly its leading atom is held. Its own record lists doubts.", "r²SCAN": 20.0}, {"member": "added HF: AlF(OH) from atom 84, with 2 bonds to O", "note": "Its own record lists doubts.", "r²SCAN": 15.8}]}, {"quantity": "the frozen removal energy, in eV", "methods_and_checks": ["In VASP, on few k-points. The energy to take the kicked atoms far away with every atom frozen, theirs and the slab's, as single points on the r²SCAN structure. The slab and the free atoms are each neutral, and each the lowest that a few starting spins led to. The other methods start from r²SCAN's electronic states, and only rVV10 has long-range dispersion. Nothing relaxes, so it's more than a desorption energy. It can't be measured."], "members": [{"member": "OH replaced by Br: AlBr from atom 84, with 3 bonds to O", "note": "Its own record lists doubts.", "r²SCAN": 11.55, "r²SCAN+rVV10": 11.84, "PBEsol": 11.14, "RPBE": 9.7, "HSE06": 11.5}, {"member": "OH replaced by Cl: AlCl from atom 84, with 3 bonds to O", "note": "Its own record lists doubts.", "r²SCAN": 11.58, "r²SCAN+rVV10": 11.85, "PBEsol": 11.12, "RPBE": 9.74, "HSE06": 11.53}, {"member": "OH replaced by F: AlF from atom 83, with 3 bonds to O", "r²SCAN": 11.49, "r²SCAN+rVV10": 11.7, "PBEsol": 10.96, "RPBE": 9.72, "HSE06": 11.48}, {"member": "added HCl: AlCl from atom 71, with 4 bonds to O", "note": "Its own record lists doubts.", "r²SCAN": 12.46, "r²SCAN+rVV10": 12.71, "PBEsol": 11.82, "RPBE": 10.55, "HSE06": 12.53}, {"member": "added HF: AlF(OH) from atom 84, with 2 bonds to O", "note": "Its own record lists doubts.", "r²SCAN": 8.55, "r²SCAN+rVV10": 8.81, "PBEsol": 8.15, "RPBE": 7.03, "HSE06": 8.61}], "agreement": {"margin": 0.1, "all methods": {"on_each_member's_sign": {"agree": 5, "disagree": 0}, "on_each_pair's_order": {"agree": 7, "disagree": 0, "too_close_to_tell": 3}}, "r²SCAN+rVV10 against r²SCAN": {"on_each_member's_sign": {"agree": 5, "disagree": 0}, "on_each_pair's_order": {"agree": 7, "disagree": 0, "too_close_to_tell": 3}, "mean_difference": 0.256, "mean_absolute_difference_as_percent_of_the_mean_size": 2.3, "mean_absolute_difference_in_changes_between_members_as_percent_of_their_mean_size": 2.3}, "PBEsol against r²SCAN": {"on_each_member's_sign": {"agree": 5, "disagree": 0}, "on_each_pair's_order": {"agree": 7, "disagree": 0, "too_close_to_tell": 3}, "mean_difference": -0.488, "mean_absolute_difference_as_percent_of_the_mean_size": 4.4, "mean_absolute_difference_in_changes_between_members_as_percent_of_their_mean_size": 7.6}, "RPBE against r²SCAN": {"on_each_member's_sign": {"agree": 5, "disagree": 0}, "on_each_pair's_order": {"agree": 7, "disagree": 0, "too_close_to_tell": 3}, "mean_difference": -1.78, "mean_absolute_difference_as_percent_of_the_mean_size": 16.0, "mean_absolute_difference_in_changes_between_members_as_percent_of_their_mean_size": 10.9}, "HSE06 against r²SCAN": {"on_each_member's_sign": {"agree": 5, "disagree": 0}, "on_each_pair's_order": {"agree": 7, "disagree": 0, "too_close_to_tell": 3}, "mean_difference": 0.004, "mean_absolute_difference_as_percent_of_the_mean_size": 0.4, "mean_absolute_difference_in_changes_between_members_as_percent_of_their_mean_size": 4.4}}}]}